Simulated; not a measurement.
{"step": "Al(N(CH3)2)I* → AlI* + N(CH3)2*", "face": "γ-TiAl(110)", "about": "Part of a network of reactions for the thermal atomic layer deposition of TiAl on itself. The slab was cut from the crystal at rev-vdW-DF2's lattice (a = 2.808, c = 4.064 Å), and is 8.4 Å thick, with its lowest 57% of atoms held and Al outermost. Its indices are those of the usual four-atom cell, whose a is √2 times that one. In rev-vdW-DF2 it had the lowest surface energy, by only 1 to 3%, of 8 endings of 5 low-index faces that aren't polar, each in its smallest cell, at chemical potentials midway between those of the film's equilibria with its two neighbouring solids. In rev-vdW-DF2's tests of this slab with Cl, CO and an adatom, a finer k-mesh than the energies' moved an energy of adsorption by up to 0.02 eV (1.3%), a wider cell (where the site was the same) by 0.02 eV (1.4%), and more held layers by 0.09 eV (6.0%), where the percentages are of those energies' mean size. The film is taken to be this form of the crystal, though it may grow in another, or be amorphous. The clean slab has no moment in rev-vdW-DF2, but r²SCAN+rVV10 has a magnetic state that is 5 meV an atom lower, which isn't used.", "method": "Plane-wave PAW DFT in our DFT code. rev-vdW-DF2 made the structures and vibrations, from starts that learned potentials proposed, and r²SCAN+rVV10, optB88-vdW and RPBE are single points on those structures. optB88-vdW is close kin to rev-vdW-DF2, so their agreement shows little, and RPBE has no dispersion, so it binds large fragments too weakly. A star marks what is adsorbed. Each fragment is alone in its cell on a clean face, where a film that grows is crowded and rough. Energies are electronic, with no zero-point energy unless they say so. The slab is Al48Ti36, with its lowest 48 atoms held, in a cell of 1.37 nm² by 25 Å, with a dipole correction. Its k-mesh is 2×2 shifted for structures and 3×3 for energies, which are extrapolated from a Gaussian smearing of 0.2 eV. Each energy had a search for lower electronic states. rev-vdW-DF2's also tested for a magnet, and the other methods have spin only where it found one. Wavenumbers are with the slab held still, so by the reduced mass the stretch of a bond to one of its atoms is too low, by up to about half where that atom is much the lighter. Reactants and products are each at their lowest found, and apart, from runs that aren't among those timed here. Atoms count as bonded within 1.22 times the sum of their covalent radii plus 0.1 Å, and hollows of different stacking aren't told apart.", "search": "The learned potential PET-MAD began 18 scans and 40 guesses with the bonds half made, and refined the lowest, which it also tried at 24 other places. Another learned potential climbed from 32 copies of the lowest tops. DFT tried 2 of the lowest paths, and a lower one may exist. Moves between sites and conformers are taken to be faster than the step. One calculator jumped between all these structures, which is the likely cause of any warning on its trajectory's energy.", "known_errors": ["Against 15 barriers of small molecules on Ru, Rh, Ir and NiAl, derived from measurements (three are those of functionals that match molecular beams, one of them RPBE), the mean absolute error was 0.41 eV (46% of the mean size) in rev-vdW-DF2, 0.50 (55%) in r²SCAN+rVV10, 0.35 (39%) in optB88-vdW and 0.16 (18%) in RPBE. On average rev-vdW-DF2 put the 7 from the gas 0.56 eV (77%) too low, the 5 splittings on the surface 0.29 eV (31%) too low and the 3 recombinations 0.28 eV (22%) too high. In rev-vdW-DF2, 29 differences between them of over 0.2 eV (0.87 on average) were 58% off, and 86% had the right sign. So rev-vdW-DF2 missed our pass mark (0.2 eV and 25%, with differences under 50% off and 85% right in sign). RPBE met it. Trends between faces are barely tested. No measured case had a halogen, a precursor or a large ligand, or was on Mo or a silicide.", "In all 26 whole reactions that were checked against tabulated enthalpies (of metal halides, carbonyls and RuO₄), all four methods put the way from the gaseous precursor to the film too far uphill, by a mean 1.6 to 1.9 eV a molecule (47% to 57% of the mean size). Their spread doesn't show this error, and how it's shared among the steps is unknown.", "A random 162 steps were searched again on PET-MAD alone, about three times as hard and from another seed. In rev-vdW-DF2 its top was over 0.1 eV lower (about 14% of a typical barrier) in 24, and that much higher in 11. Only 10 of the lower ones were converged saddles that lead to the products, and those were at most 0.5 eV lower.", "As a test of the program alone, VASP made r²SCAN+rVV10 single points on the same structures for 1099 steps of smaller fragments without spin. Its barriers differed from our DFT code's by a mean 0.004 eV (0.6% of their mean size), and by at most 0.03."], "outcome": "The top is a saddle that was converged on DFT's forces, with a negative curvature along its mode. DFT relaxations from its two sides gave the structures before and after it. Those could stop at 0.05 eV/Å, so either may be a shelf and no true minimum.", "top_above_the_reactants_eV": {"rev-vdW-DF2": 0.94, "r²SCAN+rVV10": 1.03, "optB88-vdW": 0.93, "RPBE": 0.87, "range": "0.16 eV, 17% of their mean size (0.10 eV without RPBE)"}, "reaction_energy_eV": {"rev-vdW-DF2": 0.43, "r²SCAN+rVV10": 0.48, "optB88-vdW": 0.44, "RPBE": 0.41, "range": "0.07 eV, 16% of their mean size (0.05 eV without RPBE)", "signs": "agree"}, "rates": {"about": "By transition-state theory, at kT/h over the highest in free energy of the top and the two sides, with no tunnelling, diffusion or count of equivalent paths. Where two fragments meet, a constant is per site, and is to be multiplied by both coverages. The adsorbate's atoms vibrate harmonically on a rigid slab, with imaginary modes and those under 50 cm⁻¹ raised to that, which understates the entropy of what is loosely bound.", "°C": [200, 300, 400], "forward": {"rev-vdW-DF2_zero_point_change_to_the_top_eV": -0.04, "rev-vdW-DF2_prefactor_over_the_top_at_300_°C_per_s": "1.4e+13", "log10_rate_constant_per_s": {"rev-vdW-DF2": [3.6, 5.3, 6.5], "r²SCAN+rVV10": [2.6, 4.4, 5.8], "optB88-vdW": [3.7, 5.4, 6.6], "RPBE": [4.3, 5.9, 7.0], "range": [1.7, 1.5, 1.2], "range_without_RPBE": [1.1, 1.0, 0.8]}}, "backward": {"rev-vdW-DF2_zero_point_change_to_the_top_eV": -0.03, "rev-vdW-DF2_prefactor_over_the_top_at_300_°C_per_s": "9.1e+12", "log10_rate_constant_per_s": {"rev-vdW-DF2": [7.9, 8.8, 9.4], "r²SCAN+rVV10": [7.4, 8.4, 9.1], "optB88-vdW": [8.1, 9.0, 9.6], "RPBE": [8.3, 9.2, 9.8], "range": [0.9, 0.8, 0.7], "range_without_RPBE": [0.7, 0.6, 0.5]}}}, "in_rev-vdW-DF2": {"apart": {"Al(N(CH3)2)I*": "Al to 4 Al and 1 Ti; N to 1 Al", "AlI*": "Al to 4 Al and 1 Ti", "N(CH3)2*": "N to 2 Al"}, "along_the_path": {"before": {"eV_against_the_top_on_the_structures_mesh": -0.92, "parting_Al1–N6_Å": 1.96, "bonded": "Al to 4 Al and 1 Ti; N to 1 Al"}, "top": {"eV_against_the_top_on_the_structures_mesh": 0.0, "parting_Al1–N6_Å": 3.41, "bonded": "Al to 4 Al and 1 Ti; N to 1 Al"}, "after": {"eV_against_the_top_on_the_structures_mesh": -0.54, "parting_Al1–N6_Å": 4.06, "bonded": "Al to 4 Al and 2 Ti; N to 2 Al"}}, "at_the_top": {"bonds_to_the_slab_Å": {"Al1–Ti(s)": [2.55], "Al1–Al(s)": [2.68, 2.7, 3.0, 3.03], "N6–Al(s)": [1.86]}, "own_bonds_Å": {"C2–N6": 1.46, "N6–C7": 1.45, "Al1–I11": 2.52}, "bader_charge_e": -1.14, "bader_charges_e": {"Al1": 0.31, "C2": 0.32, "N6": -1.36, "C7": 0.34, "I11": -0.7}, "work_function_eV": {"clean": 4.29, "with_it": 4.41}, "d_band_centre_of_the_bonded_atoms_when_clean_eV": 1.13, "largest_move_of_a_slab_atom_Å": 0.25, "wavenumbers_cm-1": "65i 18 27 72 82 108 114 147 210 217 230 260 285 400 491 938 1036 1062 1106 1138 1223 1382 1403 1410 1422 1433 1454 2847 2858 2894 2901 2976 2977", "structure_Å": "Al1 0.00 0.00 1.18; C2 1.11 -3.16 2.72; H3 0.82 -2.58 3.62; H4 0.22 -3.27 2.09; H5 1.41 -4.16 3.07; N6 2.18 -2.49 2.00; C7 3.33 -2.28 2.85; H8 3.07 -1.66 3.73; H9 3.74 -3.24 3.23; H10 4.14 -1.77 2.30; I11 -0.05 0.49 3.65; Ti(s) 0.08 -0.51 -1.32; Al(s) -2.07 -1.87 -0.01; Al(s) 2.13 -1.89 0.23; Al(s) -2.22 0.91 -0.01; Al(s) 2.23 0.94 -0.02"}}, "run_times": ["a search for a fragment's poses with the learned potential PET-MAD (95 atoms): 641 s on 16 vCPUs (AMD EPYC).", "a search for a step's saddles with the learned potential PET-MAD (95 atoms): 1,152 s on 16 vCPUs (AMD EPYC).", "rev-vdW-DF2 search for a saddle and its ends in our DFT code, with the learned potential PET-MAD choosing the steps (95 atoms): 1,556 s on 16 vCPUs (Intel Xeon).", "rev-vdW-DF2 relaxation of a slab in our DFT code (84 atoms): 24 s on 16 vCPUs (AMD EPYC).", "rev-vdW-DF2 single point on a slab in our DFT code, with a search for lower electronic states, 3 runs (84 to 95 atoms): 22 to 849 s each on 16 vCPUs (AMD EPYC, Intel Xeon).", "r²SCAN+rVV10 single point on a slab in our DFT code, with a search for lower electronic states, 2 runs (84 to 95 atoms): 85 to 283 s each on 16 vCPUs (AMD EPYC).", "optB88-vdW single point on a slab in our DFT code, with a search for lower electronic states, 2 runs (84 to 95 atoms): 35 to 82 s each on 16 vCPUs (AMD EPYC, Intel Xeon).", "RPBE single point on a slab in our DFT code, with a search for lower electronic states, 2 runs (84 to 95 atoms): 26 to 46 s each on 16 vCPUs (AMD EPYC).", "searches for saddles and their ends with a learned potential, and not DFT (95 atoms): 20 s on one shared H100.", "rev-vdW-DF2 force constants of an adsorbate by finite differences in our DFT code, 2 runs (95 atoms): 1,164 to 2,699 s each on 16 vCPUs (Intel Xeon)."]}